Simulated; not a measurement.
{"material": "amorphous SiO₂/largely crystalline HfO₂ with an oxide layer of 75% B and 25% La", "family": "dipole layers between amorphous silica and largely crystalline hafnia", "design": {"dopant": "B", "codopant": "La", "share": 25}, "added_cations_1e14_per_cm2": {"B": 5.44, "La": 1.81}, "method": "Learned potentials made this structure. NEP89 quenched the two films, and PET-MAD relaxed them, and then, with every mass set to 25 u, melted the middle of the stack at 5000 K, held it at 3200 K for 4.5 ps, cooled it to 1400 K in 9 ps and then to 100 K, and relaxed it. r²SCAN at 500 eV (PAW, Γ point, dipole correction) then relaxed it for up to 12 steps, towards 0.12 eV/Å. Atoms tagged 0 stayed where the potentials put them, and those tagged 2 moved as one body. The undoped stacks' and crystalline oxides' values were calculated beforehand in the DFT code, with the same PAW files. A threshold shift is the vacuum step of a blank, which is the same stack with a layer of HfO₂, less this stack's.", "check_against_measurements": "This method missed its check: for six elements, differences between mean shifts were 0.32 V off, where 0.25 was allowed and predicting no change gives 0.44. That supports a large change's direction, and not its size. The other quantities are unchecked.", "limits": "There is no silicon channel, gate metal or fixed charge, and the layer was put at the interface by hand. The potentials have no explicit long-range electrostatics. PET-MAD's energies favour large dipoles more than r²SCAN's do, so it probably exaggerates differences between layers. The slab's free faces can set its gap. The melt's height is fixed by an assumed volume for each oxide, which the added thickness mostly repeats.", "note": "This is one small glass. Its step scatters from glass to glass by 0.6 to 1.2 V, depending on the layer, so only the mean of many is a prediction. A state's shares are as the DFT code divides it among the atoms, and another division would give other shares.", "zero_of_the_shifts": "The blank only adds HfO₂ to HfO₂, which should shift nothing, yet its vacuum step lies 0.26 ± 0.05 V from that of the stack with no layer, for an unknown cause. So the zero of these shifts is unsure by about that much, and those from the blank were mostly more negative than the measured ones.", "threshold_shift_of_all_cells_V": {"mean": -0.348, "standard_error": 0.078, "cells": 126, "mean_from_the_stack_with_no_layer": -0.085}, "r2SCAN": {"vacuum_step_hafnia_less_silica_eV": -1.304, "slab_gap_eV": 4.216, "highest_filled_state_shares": {"O": 0.93, "Si": 0.0, "Hf": 0.03, "B": 0.03, "La": 0.02}, "lowest_empty_state_shares": {"O": 0.4, "Si": 0.0, "Hf": 0.6, "B": 0.0, "La": 0.0}, "threshold_shift_V": -0.284, "largest_force_left_eV_per_angstrom": 0.119, "dopants": {"B": {"effective_coordination_number": 2.94, "oxygen_bond_angstrom": 1.373, "share_of_its_oxygens_on_Si": 0.06, "share_of_its_oxygens_on_Hf": 0.69}, "La": {"effective_coordination_number": 5.56, "oxygen_bond_angstrom": 2.444, "share_of_its_oxygens_on_Si": 0.5, "share_of_its_oxygens_on_Hf": 0.67}}, "Si_O_Si_bridges": 42, "oxygens_on_one_Si": 11, "O_O_bonds": 0}, "structure_from_the_learned_potentials": {"cell_angstrom": [10.5, 10.5, 29.0], "elements": "O Si O O Si O O O O O O O Si Si O O Si Si O O Si O O O O O O Si Si O Si Si O Si Si Si O Si O O O Si Si O O O O O Si Si O O Si Si O O O O O O Si O O O O Si O O O O Si O O O O Hf O O Hf O O O O O O O Hf O O O O O O Hf O O O O Hf O O O Hf Hf O O Hf Hf O O O O O O O O Hf O Hf O Hf Hf O Hf O Hf O Hf O Hf Hf O Hf O O Hf O Hf Hf O O Hf O Hf B O B B La O B O O O O O La B O O O O O B", "tags": "11101010001001110000010010011111101100010101111100010010000101001011001012222211221111222121212211221211112221111112122212222121211121212221121111111111111111111111", "positions_angstrom": [[2.834, 7.116, 12.958], [1.842, 7.223, 11.711], [0.822, 3.814, 12.425], [10.174, 3.996, 5.322], [7.821, 2.75, 13.353], [6.128, 1.006, 5.8], [4.906, 2.059, 9.642], [4.032, 7.667, 8.423], [0.287, 7.834, 7.638], [8.171, 8.088, 7.988], [6.443, 0.191, 11.849], [9.475, 1.37, 5.713], [5.433, 10.312, 6.694], [3.963, 3.45, 9.537], [9.822, 8.406, 9.944], [9.018, 9.903, 11.8], [9.619, 8.668, 8.388], [2.504, 10.096, 6.956], [2.319, 4.42, 5.7], [2.261, 8.677, 6.154], [0.765, 8.012, 6.094], [6.854, 7.038, 10.02], [1.303, 0.606, 6.583], [10.314, 9.224, 5.483], [8.454, 7.385, 12.057], [5.412, 8.695, 6.377], [7.575, 3.194, 5.624], [2.59, 4.355, 16.616], [5.226, 9.615, 11.816], [4.862, 4.449, 10.567], [6.929, 7.103, 11.619], [7.977, 0.573, 11.493], [10.389, 4.116, 9.877], [4.936, 7.294, 7.119], [5.453, 4.477, 12.067], [1.192, 4.234, 10.902], [6.409, 2.52, 7.926], [6.594, 1.3, 8.988], [6.242, 6.45, 7.566], [2.486, 3.389, 10.277], [8.523, 5.543, 8.546], [9.597, 8.417, 11.537], [10.264, 0.127, 6.367], [7.845, 1.057, 9.918], [1.813, 3.276, 17.521], [4.164, 10.05, 12.944], [6.474, 5.713, 12.272], [5.891, 8.189, 12.209], [9.132, 2.937, 6.03], [0.816, 5.0, 5.954], [6.099, 10.469, 8.177], [2.419, 8.152, 10.523], [6.217, 2.586, 6.301], [9.75, 4.507, 8.42], [1.552, 5.818, 10.968], [9.269, 3.171, 7.635], [0.504, 5.069, 7.552], [4.152, 6.164, 6.243], [0.719, 6.55, 5.39], [4.569, 9.523, 10.344], [3.755, 4.588, 6.473], [4.41, 4.48, 13.303], [2.544, 9.824, 8.548], [3.454, 4.271, 8.037], [0.469, 7.974, 12.224], [7.463, 6.754, 8.559], [6.368, 3.198, 12.631], [8.564, 1.848, 12.255], [3.888, 0.28, 6.553], [4.923, 3.544, 5.975], [3.409, 8.78, 9.453], [9.679, 10.195, 7.83], [4.093, 3.957, 16.111], [2.664, 2.434, 21.658], [10.438, 2.426, 21.853], [4.068, 7.675, 22.148], [2.696, 0.677, 23.609], [7.948, 0.678, 23.609], [7.936, 2.394, 19.491], [3.383, 2.004, 14.171], [10.432, 5.922, 21.857], [7.942, 4.177, 23.624], [3.802, 4.297, 20.04], [6.209, 5.6, 17.739], [0.739, 8.724, 18.957], [9.144, 7.864, 16.159], [9.315, 4.173, 22.148], [2.692, 4.174, 23.618], [0.257, 0.671, 23.668], [8.831, 3.84, 13.919], [2.655, 5.92, 21.661], [6.524, 3.802, 19.466], [7.905, 5.92, 21.663], [7.363, 5.76, 19.416], [7.914, 2.436, 21.662], [10.438, 9.421, 21.849], [3.393, 9.786, 17.839], [0.588, 6.371, 19.007], [1.405, 2.425, 23.24], [7.944, 7.673, 23.614], [6.743, 7.718, 19.482], [5.503, 7.68, 23.678], [4.839, 0.542, 18.092], [10.345, 4.382, 18.3], [1.936, 4.8, 15.176], [1.302, 4.144, 19.776], [4.068, 4.177, 22.148], [6.656, 2.428, 23.245], [5.184, 9.425, 21.856], [7.098, 1.764, 14.45], [8.998, 4.138, 19.996], [5.989, 7.502, 15.488], [9.296, 0.599, 19.982], [3.76, 0.665, 19.999], [9.905, 2.289, 18.567], [0.253, 7.674, 23.673], [7.337, 0.731, 16.23], [5.508, 0.677, 23.67], [9.32, 7.671, 22.145], [5.501, 4.177, 23.677], [7.829, 9.284, 19.456], [4.074, 0.678, 22.144], [2.692, 7.673, 23.615], [6.652, 5.926, 23.248], [5.189, 2.429, 21.855], [5.778, 3.693, 17.45], [5.181, 5.928, 21.862], [2.459, 9.502, 19.529], [2.662, 9.424, 21.66], [2.582, 5.854, 19.53], [5.117, 2.838, 14.59], [10.072, 4.338, 16.259], [1.404, 9.421, 23.24], [8.484, 9.754, 17.556], [7.914, 9.424, 21.661], [2.651, 2.627, 19.506], [0.25, 4.172, 23.674], [9.325, 0.673, 22.143], [6.654, 9.425, 23.242], [7.499, 2.396, 17.482], [9.327, 7.752, 19.93], [1.4, 5.921, 23.244], [3.377, 7.691, 19.947], [0.379, 3.678, 14.404], [0.043, 7.611, 19.251], [5.365, 1.59, 16.28], [8.832, 9.139, 16.287], [5.464, 8.708, 15.718], [3.938, 6.361, 14.688], [4.293, 2.463, 18.322], [10.38, 1.234, 19.298], [5.954, 9.698, 16.563], [1.057, 1.87, 14.676], [2.423, 10.4, 14.52], [4.208, 8.93, 15.054], [8.615, 10.056, 15.273], [8.037, 5.897, 15.861], [2.264, 1.278, 14.436], [1.195, 0.948, 19.463], [6.61, 0.454, 19.19], [2.874, 5.694, 17.508], [8.763, 5.684, 18.059], [6.426, 4.128, 15.507], [3.6, 9.811, 14.172]]}, "structure_after_r2SCAN": {"cell_angstrom": [10.5, 10.5, 29.0], "elements": "O Si O O Si O O O O O O O Si Si O O Si Si O O Si O O O O O O Si Si O Si Si O Si Si Si O Si O O O Si Si O O O O O Si Si O O Si Si O O O O O O Si O O O O Si O O O O Si O O O O Hf O O Hf O O O O O O O Hf O O O O O O Hf O O O O Hf O O O Hf Hf O O Hf Hf O O O O O O O O Hf O Hf O Hf Hf O Hf O Hf O Hf O Hf Hf O Hf O O Hf O Hf Hf O O Hf O Hf B O B B La O B O O O O O La B O O O O O B", "tags": "11101010001001110000010010011111101100010101111100010010000101001011001012222211221111222121212211221211112221111112122212222121211121212221121111111111111111111111", "positions_angstrom": [[2.852, 7.147, 12.891], [1.827, 7.17, 11.677], [0.689, 3.649, 12.27], [10.174, 3.996, 5.322], [7.568, 2.75, 13.188], [6.128, 1.006, 5.8], [4.918, 2.057, 9.64], [4.032, 7.667, 8.423], [0.287, 7.834, 7.638], [8.171, 8.088, 7.988], [6.443, 0.091, 11.78], [9.475, 1.37, 5.713], [5.433, 10.312, 6.694], [3.955, 3.437, 9.482], [9.792, 8.357, 9.941], [9.056, 9.881, 11.782], [9.619, 8.668, 8.388], [2.504, 10.096, 6.956], [2.319, 4.42, 5.7], [2.261, 8.677, 6.154], [0.765, 8.012, 6.094], [6.844, 7.043, 10.012], [1.303, 0.606, 6.583], [10.314, 9.224, 5.483], [8.403, 7.37, 12.076], [5.412, 8.695, 6.377], [7.575, 3.194, 5.624], [2.152, 4.226, 16.273], [5.193, 9.56, 11.811], [4.833, 4.529, 10.399], [6.887, 7.074, 11.607], [7.97, 0.503, 11.464], [10.377, 4.095, 9.846], [4.936, 7.294, 7.119], [5.333, 4.504, 11.921], [1.191, 4.167, 10.834], [6.409, 2.52, 7.926], [6.594, 1.3, 8.988], [6.242, 6.45, 7.566], [2.486, 3.33, 10.233], [8.523, 5.543, 8.546], [9.579, 8.37, 11.536], [10.264, 0.127, 6.367], [7.853, 1.029, 9.901], [1.398, 3.129, 17.162], [4.193, 10.057, 12.961], [6.432, 5.662, 12.231], [5.826, 8.123, 12.198], [9.132, 2.937, 6.03], [0.816, 5.0, 5.954], [6.099, 10.469, 8.177], [2.324, 8.092, 10.447], [6.217, 2.586, 6.301], [9.75, 4.507, 8.42], [1.572, 5.731, 10.994], [9.269, 3.171, 7.635], [0.504, 5.069, 7.552], [4.152, 6.164, 6.243], [0.719, 6.55, 5.39], [4.505, 9.474, 10.36], [3.755, 4.588, 6.473], [4.21, 4.477, 13.07], [2.544, 9.824, 8.548], [3.454, 4.271, 8.037], [0.43, 7.867, 12.216], [7.463, 6.754, 8.559], [6.166, 3.144, 12.389], [8.461, 1.798, 12.261], [3.888, 0.28, 6.553], [4.923, 3.544, 5.975], [3.365, 8.748, 9.447], [9.679, 10.195, 7.83], [3.674, 3.834, 15.817], [2.131, 2.394, 21.277], [9.905, 2.385, 21.472], [3.535, 7.635, 21.767], [2.163, 0.637, 23.228], [7.415, 0.637, 23.229], [7.474, 2.38, 19.139], [3.08, 1.961, 13.832], [9.899, 5.882, 21.476], [7.409, 4.136, 23.243], [3.305, 4.25, 19.657], [5.399, 5.631, 17.639], [0.233, 8.662, 18.581], [8.84, 7.868, 15.798], [8.782, 4.132, 21.768], [2.159, 4.134, 23.238], [-0.276, 0.63, 23.287], [8.542, 3.918, 13.658], [2.122, 5.88, 21.28], [6.066, 3.777, 19.181], [7.372, 5.88, 21.282], [6.804, 5.782, 19.067], [7.382, 2.396, 21.282], [9.906, 9.38, 21.468], [2.91, 9.741, 17.474], [0.072, 6.311, 18.59], [0.873, 2.385, 22.86], [7.412, 7.633, 23.233], [6.244, 7.755, 19.118], [4.97, 7.64, 23.297], [4.374, 0.474, 17.752], [9.838, 4.358, 17.964], [1.576, 4.672, 14.816], [0.835, 4.105, 19.374], [3.535, 4.136, 21.767], [6.124, 2.388, 22.864], [4.652, 9.385, 21.476], [6.828, 1.855, 14.324], [8.531, 4.116, 19.645], [5.81, 7.453, 15.33], [8.823, 0.564, 19.62], [3.28, 0.604, 19.632], [9.449, 2.248, 18.208], [-0.28, 7.633, 23.292], [6.954, 0.708, 16.05], [4.975, 0.636, 23.29], [8.787, 7.631, 21.764], [4.968, 4.136, 23.296], [7.382, 9.268, 19.067], [3.541, 0.638, 21.764], [2.16, 7.633, 23.235], [6.119, 5.885, 22.868], [4.656, 2.389, 21.474], [5.316, 3.73, 17.203], [4.648, 5.888, 21.481], [1.944, 9.456, 19.14], [2.129, 9.384, 21.279], [2.097, 5.802, 19.146], [4.792, 2.793, 14.315], [9.733, 4.322, 15.945], [0.872, 9.38, 22.86], [8.181, 9.744, 17.225], [7.381, 9.383, 21.28], [2.183, 2.563, 19.11], [-0.282, 4.132, 23.294], [8.792, 0.632, 21.762], [6.122, 9.385, 22.862], [7.071, 2.472, 17.156], [8.814, 7.67, 19.53], [0.868, 5.88, 22.864], [2.862, 7.652, 19.572], [0.085, 3.516, 14.138], [-0.47, 7.55, 18.848], [4.979, 1.464, 15.949], [8.465, 9.125, 15.933], [5.213, 8.62, 15.581], [3.786, 6.247, 14.686], [3.871, 2.402, 17.986], [9.908, 1.19, 18.936], [5.625, 9.608, 16.458], [0.78, 1.708, 14.43], [2.243, 10.313, 14.304], [3.952, 8.806, 14.957], [8.123, 10.031, 14.943], [7.839, 5.858, 15.358], [2.015, 1.179, 14.163], [0.716, 0.885, 19.104], [6.21, 0.473, 18.769], [2.392, 5.594, 17.13], [8.137, 5.551, 17.637], [5.975, 4.248, 15.27], [3.44, 9.725, 14.057]]}, "run_times": ["melt and quench of 2 cells with the learned potential PET-MAD, 64 runs (164 atoms): 2,804 to 8,060 s each on 4 vCPUs (AMD EPYC, Intel Xeon).", "r²SCAN relaxation, 128 runs (164 atoms): 140 to 1,223 s each on 16 vCPUs (AMD EPYC, Intel Xeon).", "HSE06 single point, 4 runs (164 atoms): 433 to 554 s each on 16 vCPUs (AMD EPYC)."]}